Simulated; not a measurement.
{"formula": "Cu2MoSe4", "space_group": "P-42m", "property": "point defect", "of": {"defect": "Mo vacancy"}, "method": {"name": "HSE06 supercell at one k-point, with the atoms held where r²SCAN+rVV10 left them after a search in PBEsol, and corrected for its size", "program": "VASP 6.6.1, with our DFT code for the band gap and the permittivities, and pydefect 0.10.1 for the correction"}, "notes": ["Charges from +4 to −6 were calculated, in a supercell of 56 atoms whose images lie 11.0 Å apart. There, at one mean-value k-point, away from Γ, VASP relaxed 61 defect structures with PBEsol, and then, with r²SCAN+rVV10, the best at each charge that the defect held. A relaxation stops, often at its first step in the second functional, once it is predicted to gain under 4 meV more in the first or 8 meV in the second, and that gain is counted. One that runs out of steps may have up to 50 meV left. The size correction (after Kumagai and Oba) uses a static permittivity of 6.4 to 8.6 by axis.", "The remaining notes are on the crystal's structure and ground state.", "r²SCAN+rVV10 puts Cu's and Ag's filled d levels too high, so such a compound's gap is typically 0.6 to 1.1 eV too narrow, and can close."], "caution": "Some of these results are doubtful; see the notes after them.", "values": {"host_band_gap_eV": 1.35, "stable_charges": [1, 0, -1], "transition_levels": [{"charges": "+1/0", "above_valence_band_eV": 0.22, "below_conduction_band_eV": 1.13}, {"charges": "0/-1", "above_valence_band_eV": 0.87, "below_conduction_band_eV": 0.49}]}, "structure": {"cell": {"a": 5.497, "c": 5.48}, "sites": [["Cu", "2e", 0.5, 0, 0], ["Mo", "1a", 0, 0, 0], ["Se", "4n", 0.2441, 0.2441, 0.2566]], "relaxed_in": "r²SCAN+rVV10", "starting_structure": "a calculated one from the Alexandria database"}, "ground_state": {"method": "r²SCAN+rVV10", "program": "our DFT code", "energy_above_hull_meV_per_atom": 45, "magnetic_order": "none"}, "notes_on_the_results": {"notes": ["VASP then ran HSE06 on five of the defect's structures and on the perfect cell, with the atoms held. Those are the states that were stable in r²SCAN or might become so, and the hybrid hasn't tested any other charge. The valence-band top is the perfect cell's highest level, moved by r²SCAN's step from its k-point to the true top, and the gap of 1.4 eV is HSE06's by our DFT code.", "As the Fermi level rises through the gap, the defect's charge goes from +1 to 0, then −1. (+1/0) lies 0.22 eV above the valence-band top and 1.13 eV below the conduction-band bottom. (0/−1) lies 0.87 eV above the valence-band top and 0.49 eV below the conduction-band bottom.", "Counting from the valence-band top, the study from r²SCAN+rVV10's energies, in the same gap, has (+1/0) at 0.31 eV; (0/−1) at 0.94 eV.", "At a charge of −1, with one unpaired electron and 66% of the atoms' spin on four Se and four Cu, its 4 nearest Se (at first 2.36 Å away) move about 0.4 Å inwards, and its 4 nearest Cu (at first 2.75 Å away) move about 0.2 Å inwards, and 4 atoms have between them formed 2 Se–Se bonds of 2.43 Å. At a charge of 0, its 4 nearest Se (at first 2.36 Å away) move about 0.4 Å inwards, and its 4 nearest Cu (at first 2.75 Å away) move about 0.15 Å inwards, and 4 atoms have between them formed 2 Se–Se bonds of 2.37 to 2.40 Å. At a charge of +1, with one unpaired electron, its 4 nearest Se (at first 2.36 Å away) move by 0.4 to 0.6 Å inwards, and its 4 nearest Cu (at first 2.75 Å away) move about 0.15 Å inwards, and 4 atoms have between them formed 2 Se–Se bonds of 2.34 to 2.41 Å.", "At a charge of −4 or above, the vacancy's holes can bond the anions around it in many ways. So further starting structures brought those anions together, or moved one towards the empty site. The most promising new structures, if any, were also relaxed in r²SCAN+rVV10, and count where it finds them clearly lower. A still lower one isn't ruled out. Not every starting structure settled in the search for a distortion that traps a hole at a charge of −2, so a lower state at a charge of −1 may have been missed.", "In r²SCAN another spin lay about as low at a charge of +1 and 0. The hybrid wasn't run with that spin, so such a charge may be more stable than it seems here.", "The remaining notes are on the crystal's structure and ground state.", "Another structure of this formula, one built by analogy with a form of Cu₂WSe₄, in space group I-42m, lies 8 meV per atom below the crystal."], "on_the_method": {"known_error": "This sort of defect wasn't checked systematically, but donors' levels deeper than 0.1 eV were 0.3 eV from measured ones on average, and anion vacancies' 0.5 eV."}}, "run_times": {"this_property": ["Our DFT code, r²SCAN single point, 2 runs (7 atoms): 7 s (54 k-points) and 14 s (250 k-points) on 4 vCPUs (AMD EPYC).", "Our DFT code, r²SCAN single point with band energies, 4 runs (7 atoms): from 11 s (108 k-points, bands at 4 k-points) to 22 s (128 k-points, bands at 99 k-points) on 4 vCPUs, summing to 61 s.", "Our DFT code, HSE06 single point with band energies (7 atoms, 5×5×5 k-mesh, bands at 6 k-points): 60 s on 16 vCPUs (AMD EPYC).", "Our DFT code, r²SCAN DFPT Γ-point phonons, permittivity and Born charges with their ground state (7 atoms, 128 k-points, further k-points of its own for the field's response): 34 s on 16 vCPUs (AMD EPYC).", "pydefect, finite-size charge corrections, 73 runs: 2 to 4 s each on 4 vCPUs, summing to 3.0 min.", "Its runs, timed or not, include those on the perfect crystal, and the semilocal search for the defect's structures."]}}